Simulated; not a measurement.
{"formula": "NiCo4VS8", "space_group": "R3m", "property": "phonon spectrum", "method": {"name": "harmonic phonons by finite displacements in r²SCAN", "program": "The DFT code for the forces and phonopy 4.13 for the interpolation, with our own scripts for the force constants and sums", "known_error": "In our tests of r²SCAN on magnetic insulators, mostly with a U, the highest optical frequency at Γ, without any longitudinal shift, was typically 1% from the measured one and at worst 35% (17 crystals), and the entropy, which lacks the spins' part, up to 22% too low (4)."}, "notes": ["The force constants are from frozen waves at 6 distinct wavevectors, on a superlattice that is at least 13 Å across.", "Its magnetic state has less symmetry than its space group, as has any distortion that comes with it, which can split modes, and where it makes two kinds of one named point, the softer is listed.", "The sums over the modes are given whether or not the crystal survives to each temperature, and leave out anharmonicity, thermal expansion and the spins' part.", "An instability between the calculated wavevectors could be missed, as could a weak one to a uniform strain.", "The Debye temperature is that of a Debye spectrum with the same mean frequency, and can lie far from the usual one, which rests on the sound waves.", "The dispersion's lines are in the reciprocal axes of the conventional cell, and run from Γ up to the wave that doubles the primitive cell. A point with * is interpolated, which is least sure for the lowest branches, and can make a real mode imaginary. The moments make some equivalent directions unlike. Each line is only one of those, and its indices don't say which. Without the LO–TO splitting, its longitudinal modes may be too low at ζ = 0, and any interpolated point is less sure.", "Wavevectors q are in the reciprocal axes of the conventional cell.", "The remaining notes are on the crystal's structure and ground state.", "r²SCAN's large moments can open a gap in a chalcogenide or pnictide of Fe, Co or Ni that is really a metal, as FeSe is, though a real gap may also be over twice as wide.", "r²SCAN can choose the wrong magnetic order, or give one to a crystal that really has none."], "caution": "Some of these results are doubtful; see the notes after them.", "values": {"has_imaginary_modes": false, "highest_frequency_cm-1": 524, "optical_frequencies_at_gamma_cm-1": [149, 149, 154, 160, 166, 167, 176, 176, 178, 227, 228, 247, 261, 261, 266, 267, 268, 281, 281, 283, 310, 319, 319, 320, 321, 323, 334, 335, 344, 349, 350, 367, 370, 370, 395, 418, 497, 497, 518], "frequencies_at_zone_boundary_cm-1": {"q = (0, 0, 3/2)": [88, 88, 124, 124, 156, 160, 162, 163, 176, 185, 207, 207, 211, 219, 220, 258, 263, 263, 266, 271, 272, 293, 293, 295, 300, 300, 315, 315, 323, 339, 339, 340, 347, 347, 359, 360, 365, 404, 417, 498, 498, 517], "q = (1/2, 0, 1/2)": [91, 92, 121, 122, 156, 161, 164, 169, 179, 187, 197, 206, 211, 222, 225, 245, 254, 265, 267, 275, 277, 288, 289, 290, 303, 312, 316, 322, 324, 329, 329, 337, 347, 355, 356, 362, 375, 402, 413, 495, 496, 523], "q = (0, 1/2, 1)": [109, 109, 129, 133, 162, 163, 171, 173, 192, 193, 197, 199, 202, 213, 228, 231, 245, 253, 269, 276, 285, 287, 293, 296, 304, 308, 314, 320, 322, 327, 334, 338, 350, 350, 355, 356, 372, 404, 412, 496, 496, 523]}, "dispersion_cm-1": {"(ζ, 0, 0)": {"ζ = 0": [0, 0, 0, 149, 149, 154, 160, 166, 167, 176, 176, 178, 227, 228, 247, 261, 261, 267, 267, 268, 281, 281, 283, 310, 319, 319, 321, 321, 323, 335, 335, 344, 349, 350, 367, 370, 370, 395, 418, 497, 497, 518], "ζ = 3/4*": [86, 95, 129, 136, 152, 156, 158, 169, 177, 177, 182, 208, 219, 232, 235, 245, 248, 263, 266, 274, 277, 285, 290, 296, 307, 310, 316, 319, 324, 332, 334, 339, 349, 350, 359, 359, 369, 403, 415, 496, 497, 520], "ζ = 3/2": [109, 109, 129, 133, 162, 163, 171, 173, 192, 193, 197, 199, 202, 213, 228, 231, 245, 253, 269, 276, 285, 287, 293, 296, 304, 308, 314, 320, 322, 327, 334, 338, 350, 350, 355, 356, 372, 404, 412, 496, 496, 523]}, "(ζ, ζ, 0)": {"ζ = 0": [0, 0, 0, 149, 149, 154, 160, 166, 167, 176, 176, 178, 227, 228, 247, 261, 261, 267, 267, 268, 281, 281, 283, 310, 319, 319, 321, 321, 323, 335, 335, 344, 349, 350, 367, 370, 370, 395, 418, 497, 497, 518], "ζ = 1/3*": [111, 119, 124, 132, 149, 157, 167, 169, 182, 187, 201, 206, 211, 223, 231, 235, 240, 252, 273, 275, 284, 286, 290, 297, 301, 308, 319, 322, 324, 327, 330, 335, 346, 353, 356, 358, 374, 403, 412, 495, 497, 523], "ζ = 1/2": [109, 109, 129, 133, 162, 163, 171, 173, 192, 193, 197, 199, 202, 213, 228, 231, 245, 253, 269, 276, 285, 287, 293, 296, 304, 308, 314, 320, 322, 327, 334, 338, 350, 350, 355, 356, 372, 404, 412, 496, 496, 523]}, "(0, 0, ζ)": {"ζ = 0": [0, 0, 0, 149, 149, 154, 160, 166, 167, 176, 176, 178, 227, 228, 247, 261, 261, 267, 267, 268, 281, 281, 283, 310, 319, 319, 321, 321, 323, 335, 335, 344, 349, 350, 367, 370, 370, 395, 418, 497, 497, 518], "ζ = 3/4*": [54, 54, 97, 142, 142, 158, 163, 164, 164, 181, 187, 187, 227, 227, 250, 251, 262, 262, 269, 269, 273, 284, 284, 303, 313, 314, 317, 317, 324, 336, 336, 346, 348, 348, 361, 365, 366, 400, 418, 497, 497, 517], "ζ = 3/2": [88, 88, 124, 124, 156, 160, 162, 163, 176, 185, 207, 207, 211, 219, 220, 258, 263, 263, 266, 271, 272, 293, 293, 295, 300, 300, 315, 315, 323, 339, 339, 340, 347, 347, 359, 360, 365, 404, 417, 498, 498, 517]}}, "density_of_states": {"bin_width_cm-1": 40, "percent_of_modes": [0, 1, 4, 9, 13, 9, 13, 16, 19, 4, 4, 0, 5, 2]}, "mean_frequency_cm-1": 277, "mean_frequency_by_element_cm-1": {"Ni": 211, "Co": 230, "V": 281, "S": 309}, "debye_temperature_of_the_mean_frequency_K": 532, "widest_gap_cm-1": 76, "branch_groups": [{"branches": 37, "range_cm-1": [0, 376], "kinetic_energy_percent": {"S": 54, "Co": 32}}, {"branches": 1, "range_cm-1": [395, 405], "kinetic_energy_percent": {"S": 88, "Co": 11}}, {"branches": 1, "range_cm-1": [412, 418], "kinetic_energy_percent": {"S": 85}}, {"branches": 2, "range_cm-1": [494, 498], "kinetic_energy_percent": {"S": 78, "V": 17}}, {"branches": 1, "range_cm-1": [517, 524], "kinetic_energy_percent": {"S": 83, "V": 14}}], "zero_point_energy_meV_per_atom": 51.6, "vibrational_free_energy_meV_per_atom": {"50 K": 51, "100 K": 50, "200 K": 41, "298 K": 23, "600 K": -73, "1000 K": -257}, "vibrational_entropy_J_per_K_mol_atoms": {"50 K": 0.8, "100 K": 4.4, "200 K": 13.8, "298 K": 21.7, "600 K": 37.7, "1000 K": 50.1}, "isochoric_heat_capacity_J_per_K_mol_atoms": {"50 K": 2.3, "100 K": 9.0, "200 K": 17.9, "298 K": 21.3, "600 K": 23.9, "1000 K": 24.6}, "isochoric_specific_heat_at_298_K_J_per_g_K": 0.495, "mean_on_site_force_constant_N_per_m": {"Ni": 179, "Co": 207, "V": 283, "S": 199}, "rms_displacement_along_one_axis_at_298_K_Å": {"Ni": 0.071, "Co": 0.066, "V": 0.066, "S": 0.069}, "rms_displacement_along_one_axis_at_0_K_Å": {"Ni": 0.04, "Co": 0.038, "V": 0.039, "S": 0.045}, "rms_displacement_by_axis_at_298_K_Å": {"Ni": {"c": 0.074, "perpendicular to c": 0.069}, "Co": {"c": 0.066, "perpendicular to c": 0.066}, "V": {"c": 0.063, "perpendicular to c": 0.067}, "S": {"c": 0.07, "perpendicular to c": 0.069}}}, "structure": {"cell": {"a": 6.792, "c": 15.789}, "sites": [["Ni", "3a", 0, 0, 0], ["Co", "3a", 0, 0, 0.2437], ["Co", "9b", 0.1697, 0.8303, 0.4551], ["V", "3a", 0, 0, 0.6521], ["S", "3a", 0, 0, 0.3834], ["S", "3a", 0, 0, 0.864], ["S", "9b", 0.1661, 0.8339, 0.7149], ["S", "9b", 0.1839, 0.8161, 0.2041]], "relaxed_in": "r²SCAN", "starting_structure": "a calculated one from the Alexandria database"}, "ground_state": {"method": "r²SCAN", "program": "dft", "energy_above_hull_meV_per_atom": 29, "magnetic_order": "antiferromagnetic", "kind_of_order_is_decided_in_this_method": false}, "notes_on_the_results": {"notes": ["With so small a gap the electrons are smeared by 0.15 eV, as a metal's are, which can put some of them across it.", "The band gap in r²SCAN is too small for Born charges, so the LO–TO splitting is left out near Γ, and the top of each band of modes may be too low. So may the highest frequency, and any gap between the bands may be too wide or not be real.", "The zone's boundary is listed only where a wave doubles the cell. The softest mode there has 46% of its kinetic energy on Co and 41% on S, and moves the atoms mostly perpendicular to c.", "The forces are those of its calculated antiferromagnetic order at 0 K.", "The remaining notes are on the crystal's structure and ground state.", "The magnetic order is undecided, since the states that were compared may fill their orbitals differently."]}, "run_times": {"this_property": ["r²SCAN single point, 210 runs (spin-polarised): from 75 s (28 atoms, 108 k-points) to 7.3 min (56 atoms, 54 k-points) on 16 vCPUs, summing to 12 h.", "phonopy, phonon spectrum and thermal properties from given force constants (14 atoms): 2 s on 4 vCPUs (AMD EPYC).", "phonopy, phonon density of states from given force constants (14 atoms): 2 s on 4 vCPUs (AMD EPYC).", "phonopy, phonon dispersion from given force constants (14 atoms): 1 s on 4 vCPUs (AMD EPYC).", "Together these used 196 vCPU-hours."]}}